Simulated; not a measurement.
{"formula": "Fe2CrSi", "space_group": "Fm-3m", "property": "a calculation that gave no result", "of": {"calculation": "the phonons' Boltzmann equation", "settings": {"functional": "r2SCAN", "temperature": 300, "grain": 100}}, "method": {"name": "the phonons' Boltzmann equation, for the crystal as relaxed in r²SCAN", "program": "dft"}, "notes": ["The remaining notes are on the crystal's structure and ground state.", "r²SCAN puts the magnetic metals Cr, Fe and Co too low in energy beside many of their compounds, so one that has been made can seem unstable, most of all where that element is among its competing phases.", "In an intermetallic compound, boride, carbide or silicide of a transition metal, the gap in r²SCAN can be too wide as well as too narrow.", "r²SCAN can choose the wrong magnetic order, or give one to a crystal that really has none."], "structure": {"cell": {"a": 5.558}, "sites": [["Fe", "8c", 0.25, 0.25, 0.25], ["Cr", "4a", 0, 0, 0], ["Si", "4b", 0.5, 0.5, 0.5]], "relaxed_in": "r²SCAN", "starting_structure": "a calculated one from the Materials Cloud three-dimensional crystals database, as copied in the data set Massive Atomic Diversity"}, "ground_state": {"method": "r²SCAN", "program": "dft", "energy_above_hull_meV_per_atom": 123, "magnetic_order": "antiferromagnetic"}, "notes_on_the_results": {"notes": ["The conductivity isn't settled, since in 2 of the first 2 pairs of displaced supercells the electrons settled with other magnetic moments than the crystal's at rest."]}, "run_times": {"this_calculation": ["Drawing of randomly displaced supercells: 1 s on 4 vCPUs (AMD EPYC).", "r²SCAN single point, 2 runs (spin-polarised): 90 s (24 atoms, 75 k-points) and 2.4 min (40 atoms, 48 k-points) on 16 vCPUs (AMD EPYC).", "r²SCAN single point (40 atoms, 48 k-points, spin-polarised): 12 s on one H100 GPU.", "r²SCAN single point (24 atoms, 75 k-points, spin-polarised): 5.8 min on 4 vCPUs (Intel Xeon Platinum 8488C).", "Together these used 86 vCPU-minutes and 12 s of an H100."]}}